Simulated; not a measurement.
{"what": "The least recoil energy that knocks SiH off a surface, as in sputtering and in the ion step of plasma atomic layer etching", "surface": "α-cristobalite SiO₂(101) with 4.9 Si–H per nm²", "kick": "It's given to the group SiH, led by its Si, along the outward normal.", "series": "Other records change the material, its ending, the modifier, its coverage, the kicked atoms or the angle.", "method": "Born–Oppenheimer molecular dynamics in plane-wave PAW DFT, with r²SCAN in VASP, a cutoff of 400 eV and no dipole correction. It has Γ alone, Gaussian smearing of 0.08 eV, whose free energy it follows, and the PAW files H, O and Si.", "search": "The kicked atoms are given one common velocity, and the rest start still, at 0 K. Velocity Verlet moves them on VASP's forces, with no thermostat and a time step that keeps each move under about 0.1 Å. As bonds stretch, the electrons are solved again from spin-polarised starts, and a lower state is taken. A trial near the threshold then goes back to about where that state became the lower. The energy that it still gains is added to the outward motion of the kicked atoms and their ligands. A trial ends once the leading atom has turned back, or has come clear, with whatever it carries, by 2.5 Å more than the covalent radii's sum and at least 4 Å, or by 0.8 Å less once it's over the whole slab and pulled by under 0.2 eV/Å. One that does neither in 1.6 ps or 700 steps, or that nears the slab's next image, counts as not leaving. One that is clear counts as leaving if it has energy to spare. That is its kinetic energy along the normal, less the binding that remains and the numerical drift of the total energy, of which a hot molecule, or one with atoms that weren't kicked, is charged only its rise's share. The binding comes from the slab and the fragment calculated apart, each neutral and as it stands. Kicks are tried until one that takes it off and one that doesn't lie within 6%. That assumes that a stronger kick never does less, which can fail where the atom runs into others or can take them with it. Where that seemed likely, a weaker kick was tried too.", "limits": "This is one site and one direction, and counts only the first flight. What leaves is taken to be neutral, and the electrons stay in their lowest state that was found. Their total spin is free to change, which a real flight may be too quick for, and would then cost more. There are no vibrations, which would spread the threshold, and no spin–orbit coupling, which would lower it for a heavy open-shell atom. It isn't the ion energy at which sputtering begins, since an ion passes on only part of its energy, and that has to be turned outwards.", "check_against_measurements": "Three thresholds in r²SCAN were checked against electron-beam damage. A threshold's largest part is the energy to free an atom, which was checked by 24 elements' cohesive energies, without zero-point or spin–orbit terms. In r²SCAN those are a mean of 0.36 eV (6%) off, and the differences between elements 0.51 eV (25%), of which 94% have the right sign. The three thresholds meet the marks that were set beforehand, and those differences miss theirs, of 20%. Neither check has a surface of this sort, so it's unchecked.", "slab": "H₁₆O₅₆Si₃₂, over 163 Å². The slab was cut from the bulk crystal, with two sheets of tetrahedra. Its lowest layers are held at the bulk's places, and their cut bonds are capped with H. Its top was annealed with the learned potential PET-MAD-S 1.6, and r²SCAN+rVV10 then chose among several forms. Its lattice is r²SCAN+rVV10's, from our DFT code. Its free atoms were relaxed in r²SCAN in VASP, to a largest force of 0.04 eV/Å.", "threshold_in_r²SCAN": {"eV": 22.5, "between_eV": [21.92, 23.13], "found": "as the middle of those two kicks, to within 2.7%", "the_Si_leaves_just_above_it_as": "SiH", "ratio_to_the_frozen_removal_energy": 1.38}, "the_kicked_atoms": {"about": "In r²SCAN, before the kick. Bonds are judged by distance, up to 1.25 times the covalent radii's sum, but none is counted between a compound's cations, and only one for an H on a non-metal. Bader's charges scatter by about 0.1 e between like atoms.", "kicked_mass_Da": 29.1, "depth_of_the_Si_under_the_highest_atom_Å": 1.35, "bonds_to_the_rest_Å": {"Si–O": [1.62, 1.62, 1.63]}, "bonds_within_the_group_Å": {"Si–H": [1.47]}, "Bader_charges_e": {"the_kicked_Si": 3.09, "the_whole_group": 2.44, "mean_of_the_atoms_that_hold_it": {"O": -1.62}}, "the_slab's_gap_on_these_k_points_eV": 7.44}, "frozen_removal_energy": {"about": "The energy to take the kicked atoms far away with every atom frozen, theirs and the slab's, as single points on the r²SCAN structure. The slab and the free atoms are each neutral, and each the lowest that a few starting spins led to. The other methods start from r²SCAN's electronic states, and only rVV10 has long-range dispersion. Nothing relaxes, so it's more than a desorption energy.", "eV": {"r²SCAN": 16.31, "r²SCAN+rVV10": 16.46, "PBEsol": 16.53, "RPBE": 15.01, "HSE06": 16.22}, "the_methods": "agree that it costs energy", "spread_eV": 1.53, "spread_%_of_r²SCAN's": 9.4, "moments_in_r²SCAN_μB": {"free SiH": 1, "the slab that is left": 3.0}}, "trials_in_r²SCAN": [{"kick_eV": 21.92, "outcome": "the Si turned back", "after_fs": 92, "steps_calculated": 108, "highest_rise_of_the_group's_centre_Å": 3.31, "gained_by_changes_of_spin_state_eV": 0.02, "drift_of_the_total_energy_%_of_the_kick": 0.2}, {"kick_eV": 23.13, "outcome": "SiH leaves", "after_fs": 87, "steps_calculated": 109, "highest_rise_of_the_group's_centre_Å": 4.53, "kinetic_energy_along_the_normal_eV": 1.28, "binding_that_remains_eV": 0.3, "spare_eV": 0.98, "gained_by_changes_of_spin_state_eV": 0.01, "drift_of_the_total_energy_%_of_the_kick": 0.0}], "the_slowest_flight_that_left": {"about": "In r²SCAN, after the kick of 23.13 eV. The rise, the kinetic energy and the pull are along the normal, for the centre of mass of the kicked atoms with any ligands that hung on them, less any that have broken away. Their moment is that within the PAW spheres, which hold only part of it.", "columns": ["fs", "rise_Å", "kinetic_energy_eV", "the_cell's_potential_energy_eV", "pull_back_eV_per_Å", "moment_μB"], "rows": [[4.42, 0.53, 20.06, 3.0, 10.03, 0.0], [9.01, 1.02, 14.37, 8.1, 12.34, 0.0], [14.61, 1.51, 8.97, 12.49, 8.66, 0.27], [21.82, 2.01, 5.71, 14.83, 4.76, 0.16], [30.76, 2.51, 3.96, 15.72, 3.14, 0.0], [42.21, 3.03, 2.5, 16.99, 1.99, 0.0], [55.09, 3.51, 1.91, 18.22, 0.95, 0.01], [69.96, 4.01, 1.49, 18.59, 0.68, 0.16], [86.58, 4.51, 1.28, 18.1, 0.2, 0.21]], "hardest_pull_eV_per_Å": 12.34, "at_a_rise_of_Å": 1.02, "as_SiH_comes_clear": {"angle_from_the_normal_deg": 41, "kinetic_energy_of_its_sideways_motion_eV": 1.0, "kinetic_energy_of_its_rotation_and_vibration_eV": 0.73, "kinetic_energy_of_the_slab_eV": 2.05, "largest_move_of_an_atom_of_the_slab_Å": 0.78}}, "tests_of_the_method": {"The frozen removal energy in r²SCAN on a shifted 2×2 mesh": {"eV": 16.31, "difference_eV": 0.0, "difference_%": 0.0}}, "structure": {"about": "In Å, with atoms counted from 0.", "cell": [[12.857, 0.0, 0.0], [-2.052, 12.692, 0.0], [0.0, 0.0, 22.2]], "symbols": ["O", "O", "O", "O", "Si", "Si", "Si", "Si", "O", "O", "O", "O", "Si", "Si", "Si", "Si", "O", "O", "O", "O", "O", "O", "O", "O", "Si", "Si", "Si", "Si", "O", "O", "O", "O", "Si", "Si", "Si", "Si", "O", "O", "O", "O", "O", "O", "O", "O", "O", "O", "O", "O", "O", "O", "O", "O", "Si", "Si", "Si", "Si", "O", "O", "O", "O", "Si", "Si", "Si", "Si", "O", "O", "O", "O", "O", "O", "O", "O", "Si", "Si", "Si", "Si", "O", "O", "O", "O", "Si", "Si", "Si", "Si", "O", "O", "O", "O", "H", "H", "H", "H", "H", "H", "H", "H", "H", "H", "H", "H", "H", "H", "H", "H"], "positions": [[7.535, 10.621, 3.332], [5.86, 1.102, 3.332], [11.262, 7.448, 3.332], [2.133, 4.275, 3.332], [8.264, 12.061, 3.355], [6.589, 2.542, 3.355], [-0.866, 8.888, 3.355], [2.862, 5.715, 3.355], [9.266, 0.518, 3.774], [5.539, 3.691, 3.774], [10.942, 10.037, 3.774], [1.812, 6.864, 3.774], [3.929, 9.813, 3.843], [2.254, 0.294, 3.843], [7.656, 6.64, 3.843], [11.383, 3.467, 3.843], [5.402, 9.162, 3.898], [1.675, 12.335, 3.898], [9.129, 5.989, 3.898], [0.0, 2.816, 3.898], [4.058, 11.358, 4.29], [2.383, 1.84, 4.29], [7.785, 8.186, 4.29], [11.512, 5.013, 4.29], [6.907, 9.536, 4.345], [5.232, 0.017, 4.345], [10.634, 6.363, 4.345], [1.505, 3.19, 4.345], [9.48, 12.096, 4.414], [7.806, 2.577, 4.414], [0.351, 8.923, 4.414], [4.078, 5.75, 4.414], [9.103, 1.719, 4.848], [5.376, 4.893, 4.848], [10.778, 11.238, 4.848], [1.648, 8.065, 4.848], [2.952, 9.02, 4.86], [-0.776, 12.194, 4.861], [6.678, 5.847, 4.861], [10.406, 2.674, 4.861], [6.931, 10.148, 5.844], [5.255, 0.63, 5.843], [10.657, 6.976, 5.844], [1.528, 3.803, 5.843], [8.908, 1.139, 6.342], [5.18, 4.312, 6.342], [10.582, 10.658, 6.342], [1.453, 7.485, 6.341], [5.621, 8.46, 7.35], [1.894, 11.632, 7.349], [9.347, 5.286, 7.349], [0.217, 2.114, 7.349], [6.375, 9.889, 7.336], [4.699, 0.37, 7.336], [10.101, 6.716, 7.336], [0.972, 3.543, 7.336], [5.343, 11.059, 7.749], [3.667, 1.54, 7.748], [9.069, 7.887, 7.749], [-0.061, 4.713, 7.748], [9.502, 1.285, 7.839], [5.774, 4.458, 7.839], [-1.68, 10.804, 7.839], [2.047, 7.63, 7.839], [10.969, 0.618, 7.929], [7.241, 3.791, 7.928], [-0.213, 10.137, 7.928], [3.514, 6.964, 7.928], [2.191, 9.181, 8.273], [-1.535, 12.355, 8.272], [5.919, 6.009, 8.272], [9.647, 2.836, 8.273], [5.023, 7.353, 8.37], [1.296, 10.526, 8.37], [8.75, 4.18, 8.37], [12.478, 1.007, 8.37], [7.573, 9.915, 8.424], [5.897, 0.395, 8.424], [11.299, 6.741, 8.425], [2.169, 3.568, 8.424], [5.163, 12.242, 8.849], [3.488, 2.723, 8.849], [8.891, 9.07, 8.849], [-0.239, 5.896, 8.849], [8.51, 0.52, 8.857], [4.782, 3.693, 8.856], [10.185, 10.04, 8.857], [1.056, 6.865, 8.856], [8.755, 12.333, 2.0], [7.08, 2.814, 2.0], [-0.375, 9.16, 2.0], [3.353, 5.987, 2.0], [3.405, 9.703, 2.474], [1.73, 0.184, 2.474], [7.132, 6.53, 2.474], [10.859, 3.357, 2.474], [5.067, 7.866, 9.745], [1.339, 11.04, 9.745], [8.795, 4.693, 9.745], [12.524, 1.521, 9.745], [4.981, 11.697, 10.197], [3.306, 2.177, 10.196], [8.708, 8.524, 10.197], [-0.421, 5.35, 10.196]], "held_atoms": [0, 1, 2, 3, 4, 5, 6, 7, 8, 9, 10, 11, 12, 13, 14, 15, 16, 17, 18, 19, 20, 21, 22, 23, 24, 25, 26, 27, 28, 29, 30, 31, 88, 89, 90, 91, 92, 93, 94, 95], "kicked_atoms": [80, 100], "direction_of_the_kick": [0, 0, 1], "moves_of_over_0.2_Å_by_the_end_of_the_trial_at_23.13_eV": {"O 41": [0.2, -0.16, 0.11], "O 44": [-0.16, -0.08, 0.23], "O 49": [0.13, -0.16, 0.04], "O 50": [0.14, -0.21, 0.06], "O 51": [-0.29, -0.02, 0.01], "Si 53": [0.11, -0.16, 0.09], "O 56": [-0.01, -0.07, 0.29], "Si 60": [-0.18, -0.16, 0.34], "O 64": [-0.18, -0.21, 0.29], "O 71": [-0.3, -0.16, 0.46], "Si 75": [-0.17, 0.0, 0.11], "O 77": [-0.26, 0.07, 0.38], "O 79": [0.02, -0.25, -0.13], "Si 80": [0.89, 1.47, 4.56], "O 84": [0.17, -0.19, 0.73], "H 98": [-0.19, 0.14, 0.04], "H 100": [-0.14, 1.25, 3.72]}}, "run_times": ["r²SCAN relaxation in VASP (104 atoms): 245 s on 32 vCPUs (AMD EPYC).", "single point in VASP (r²SCAN), 5 runs (102 to 104 atoms): 48 to 664 s each on 32 vCPUs (AMD EPYC, Intel Xeon).", "single points of a free atom or molecule in VASP, in several spin states (r²SCAN), 2 runs (2 atoms): 32 to 86 s each on 16 vCPUs (Intel Xeon).", "a leg of a r²SCAN trajectory in VASP, 8 runs (104 atoms): 2,196 to 4,630 s each on 32 vCPUs (AMD EPYC, Intel Xeon).", "single points in VASP (r²SCAN, r²SCAN+rVV10, PBEsol, RPBE), 2 runs (102 to 104 atoms): 145 to 292 s each on 32 vCPUs (AMD EPYC, Intel Xeon).", "single points of a free atom or molecule in VASP, in several spin states (r²SCAN, r²SCAN+rVV10, PBEsol, RPBE) (2 atoms): 53 s on 16 vCPUs (Intel Xeon).", "r²SCAN single point in VASP, with Bader's charges by critic2 (104 atoms): 113 s on 32 vCPUs (AMD EPYC).", "single points in VASP (r²SCAN, HSE06), 2 runs (102 to 104 atoms): 367 to 1,338 s each on 32 vCPUs (AMD EPYC, Intel Xeon).", "single points of a free atom or molecule in VASP, in several spin states (r²SCAN, HSE06) (2 atoms): 51 s on 16 vCPUs (AMD EPYC)."]}